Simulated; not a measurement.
{"material": "A free film of polar orthorhombic (Pca2₁) ZrO2 with (001) faces, 6 layers of cations thick, in a 1×2 cell, at its crystal's own lattice, with 2 × (OH⁻ added on the polarisation's positive face and H⁺ added on its negative one) in the cell, doped with 1 × (1 Ce for Zr) in the cell", "series": ["A free film of polar orthorhombic (Pca2₁) ZrO2 with (001) faces, 6 layers of cations thick, in a 1×2 cell, at its crystal's own lattice, with 2 × (OH⁻ added on the polarisation's positive face and H⁺ added on its negative one) in the cell, doped with 1 × (a dopant's neutral group) in the cell. What changes is the dopant.", "A free film of a compound in the phase polar orthorhombic (Pca2₁) with (001) faces, 6 layers of cations thick, in a 1×2 cell, at its crystal's own lattice, with 2 × (OH⁻ added on the polarisation's positive face and H⁺ added on its negative one) in the cell, doped with 1 × (1 Ce for the host's cation) in the cell. What changes is the compound.", "A free film of ZrO2, 6 layers of cations thick, with 4 in each, at its crystal's own lattice, doped with 1 × (1 Ce for Zr) in the cell. What changes is the phase and its face."], "method": "Plane-wave PAW DFT in VASP 6.6.1, with static nuclei and a 600 eV cutoff, on a neutral periodic film of Zr23CeO50H4 with 14 Å of vacuum and a dipole correction. It was cut from the crystal's r²SCAN+rVV10 structure (indexed on a cell of 5.273, 5.062 and 5.085 Å at 90.0°, 90.0° and 90.0°), with a face of 5.062 × 10.546 Å at 90.0°. Energies are on a 2×1 k-mesh that is shifted off Γ. Levels are on a 2×1 one with Γ, which can miss a band's edge, and so are HSE06's energies, as differences from r²SCAN+rVV10's. One-shot HSE06 is HSE06's energy and levels on r²SCAN+rVV10's orbitals, without self-consistency. There is no vibrational energy, substrate or electrode. The cell has 24 cation sites, 4 in each layer, so the dopants aren't dilute. At each depth the learned potential PET-MAD, with an electrostatic term of ours, searched their sites and surroundings, from the undoped film's r²SCAN+rVV10 structure. The dopants stay in the named layers of cations, or for an anion beside them, and anything that only balances their charge may lie about a layer further. The middle is only 2 layers under a face's, so it isn't the bulk. It is both central layers, which dopants may share, so the sign of the vacuum's step there can depend on which the search took. The faces' water and hydroxyls start as in the undoped film. Their protons may move, and their O may be replaced or taken, but they weren't otherwise searched again. A vacancy is the undoped film's site that ends empty, so one at an adsorbed water's or hydroxyl's place means that this has filled the vacancy in the lattice. r²SCAN+rVV10 relaxed the lowest few, with every atom free and steps from PET-MAD, and the other functionals' values are single points on the lowest that keeps the phase, or failing that the lowest. For the solution energy the undoped film takes up 1 cation of fluorite CeO2 and gives off 1 cation of monoclinic ZrO2. By our own mark, a doped film keeps its phase if the bonds of the half of its cations that lie furthest from the dopants are, as vectors, within 0.16 Å of the undoped film's on average.", "known_errors": ["r²SCAN+rVV10's segregation energies, against 4 estimated from annealed surfaces (Y in ZrO2 and Al2O3, Ca in MgO and Mg in Al2O3): 143% off on average (our mark is 50%), and 3 are too large in size; 4 of 4 have the right sign. This missed our marks. Their trends across dopants, and the solution energies, are unchecked.", "The crystals' ionisation energies in HSE06, one-shot or self-consistent, against 9 from photoemission on oxides and GaN: 7% off on average (our mark is 10%), and 3 are too large in size; the changes between them are 71% off (mark 50%), and 24 of 27 go the right way. This missed our marks.", "A search with twice the effort, from another seed, found a lower form, by over 0.05 eV a cell, in 3 of 35 of the dopants' depths that keep their phase. The largest gain was 1.05 eV a cell, or 70% of their mean solution energy.", "With hydrogen on the faces, the levels depend on which of several nearly tied arrangements is lowest. In 33 of our first 94 watered films with several forms, those within 0.1 eV of each other differed by over 0.5 eV in the vacuum's step, and by up to 1.9 eV, or 30% of an ionisation energy.", "In PBEsol, Quantum ESPRESSO's energies for each area differ from VASP's by 1.1% on average, in 82 of our bare films.", "On average over the 319 of our bare ZrO2 films that had both, one-shot HSE06 differs from self-consistent HSE06 by 0.2% in the energy for each area, +0.05 eV (+0.6%) in the ionisation energy and +0.12 eV (+2.4%) in the gap.", "A dopant's own empty level may be further off. One-shot gaps are wider than self-consistent ones by 10% in TiO2, 32% in CeO2, and within 5% of them in our other compounds that had both.", "A doped film often has several nearly tied forms, and which is lowest can change the vacuum's step by 1 eV, or as much as its whole size."], "thickness_at_the_crystal's_density_nm": 1.53, "the_polarisation's_positive_face": "bottom", "segregation_energy_eV_per_Ce": {"about": "The film's energy with the dopants there, over that with them in its middle.", "in the top layer": {"r²SCAN+rVV10": -0.688, "r²SCAN": -0.643, "PBEsol": -0.596, "LDA": -0.649, "one-shot HSE06": -0.554, "methods_agree_on_the_sign": "yes"}, "in the bottom layer": {"r²SCAN+rVV10": -0.599, "r²SCAN": -0.586, "PBEsol": -0.454, "LDA": -0.411, "one-shot HSE06": -0.445, "methods_agree_on_the_sign": "yes"}}, "about_the_edges": "Against the vacuum beside each face. The film's own edges are its last filled and first empty levels, wherever in the film they lie.", "the_undoped_film's_own_edges_eV": {"r²SCAN+rVV10": {"top": {"ionisation_energy": 5.89, "electron_affinity": 1.75}, "bottom": {"ionisation_energy": 6.8, "electron_affinity": 2.66}, "gap": 4.14}, "one-shot HSE06": {"top": {"ionisation_energy": 6.64, "electron_affinity": 1.3}, "bottom": {"ionisation_energy": 7.55, "electron_affinity": 2.22}, "gap": 5.34}}, "about_the_sites": "Coordinations are Hoppe's effective ones, with their weighted bond lengths, and charges are Bader's.", "with_the_dopants": {"in the top layer": {"search": "PET-MAD relaxed 378 starts, of which 0 left the phase, and r²SCAN+rVV10 relaxed 5. Of PET-MAD's starts, 6 came from the forms that like dopants or hosts take. The others ended +0.13, +0.18, +0.18 and +0.19 eV from this one.", "r²SCAN+rVV10_change_in_the_bonds_far_from_them_A": 0.01, "that_change_in_each_layer_from_the_top_A": [0.33, 0.21, 0.05, 0.02, 0.01, 0.0], "solution_energy_eV_per_Ce": {"r²SCAN+rVV10": -0.278, "r²SCAN": -0.264, "PBEsol": -0.28, "LDA": -0.354, "one-shot HSE06": -0.3, "methods_agree_on_the_sign": "yes"}, "change_from_the_undoped_film_in_the_top's_vacuum_over_the_bottom's_eV": {"r²SCAN+rVV10": 0.57, "r²SCAN": 0.57, "PBEsol": 0.56, "LDA": 0.57}, "the_film's_own_edges_eV": {"r²SCAN+rVV10": {"top": {"ionisation_energy": 6.35, "electron_affinity": 4.31}, "bottom": {"ionisation_energy": 6.7, "electron_affinity": 4.65}, "gap": 2.05}, "one-shot HSE06": {"top": {"ionisation_energy": 7.08, "electron_affinity": 2.43}, "bottom": {"ionisation_energy": 7.43, "electron_affinity": 2.77}, "gap": 4.66}}, "r²SCAN+rVV10_sites": [{"what": "Ce", "depth_under_the_top_layer_A": -0.29, "coordination": 5.6, "bond_A": 2.269, "bader_charge_e": 2.37}]}, "in the middle": {"search": "PET-MAD relaxed 207 starts, of which 0 left the phase, and r²SCAN+rVV10 relaxed 3. Of PET-MAD's starts, 9 came from the forms that like dopants or hosts take. The others ended +0.06 and +0.10 eV from this one.", "r²SCAN+rVV10_change_in_the_bonds_far_from_them_A": 0.08, "that_change_in_each_layer_from_the_top_A": [0.25, 0.32, 0.18, 0.05, 0.02, 0.01], "solution_energy_eV_per_Ce": {"r²SCAN+rVV10": 0.41, "r²SCAN": 0.378, "PBEsol": 0.316, "LDA": 0.294, "one-shot HSE06": 0.255, "methods_agree_on_the_sign": "yes"}, "change_from_the_undoped_film_in_the_top's_vacuum_over_the_bottom's_eV": {"r²SCAN+rVV10": -0.22, "r²SCAN": -0.22, "PBEsol": -0.2, "LDA": -0.2}, "the_film's_own_edges_eV": {"r²SCAN+rVV10": {"top": {"ionisation_energy": 5.7, "electron_affinity": 3.54}, "bottom": {"ionisation_energy": 6.83, "electron_affinity": 4.67}, "gap": 2.16}, "one-shot HSE06": {"top": {"ionisation_energy": 6.44, "electron_affinity": 1.68}, "bottom": {"ionisation_energy": 7.57, "electron_affinity": 2.81}, "gap": 4.76}}, "r²SCAN+rVV10_sites": [{"what": "Ce", "depth_under_the_top_layer_A": 5.04, "coordination": 7.5, "bond_A": 2.318, "bader_charge_e": 2.41}]}, "in the bottom layer": {"search": "PET-MAD relaxed 351 starts, of which 0 left the phase, and r²SCAN+rVV10 relaxed 1. Of PET-MAD's starts, 3 came from the forms that like dopants or hosts take.", "r²SCAN+rVV10_change_in_the_bonds_far_from_them_A": 0.01, "that_change_in_each_layer_from_the_top_A": [0.0, 0.01, 0.01, 0.03, 0.07, 0.14], "solution_energy_eV_per_Ce": {"r²SCAN+rVV10": -0.188, "r²SCAN": -0.207, "PBEsol": -0.137, "LDA": -0.116, "one-shot HSE06": -0.19, "methods_agree_on_the_sign": "yes"}, "change_from_the_undoped_film_in_the_top's_vacuum_over_the_bottom's_eV": {"r²SCAN+rVV10": -0.01, "r²SCAN": -0.01, "PBEsol": -0.01, "LDA": -0.01}, "the_film's_own_edges_eV": {"r²SCAN+rVV10": {"top": {"ionisation_energy": 5.85, "electron_affinity": 3.91}, "bottom": {"ionisation_energy": 6.77, "electron_affinity": 4.83}, "gap": 1.94}, "one-shot HSE06": {"top": {"ionisation_energy": 6.6, "electron_affinity": 1.98}, "bottom": {"ionisation_energy": 7.52, "electron_affinity": 2.9}, "gap": 4.62}}, "r²SCAN+rVV10_sites": [{"what": "Ce", "depth_under_the_top_layer_A": 12.78, "coordination": 4.7, "bond_A": 2.201, "bader_charge_e": 2.35}]}}, "r²SCAN+rVV10_structure_with_the_dopants_in_the_top_layer": {"cell_A": [[5.062, 0.0, 0.0], [0.0, 10.546, 0.0], [0.0, 0.0, 30.6]], "fractional_positions": {"H": "0.4953 0.1174 0.7704; 0.8047 0.8264 0.7608; 0.6861 0.4567 0.2432; 0.3057 0.1856 0.2296", "O": "0.4879 0.3728 0.7425; 0.9194 0.8763 0.7423; 0.4593 0.6787 0.7411; 0.4725 0.1006 0.7398; 0.9422 0.1800 0.6824; 0.0819 0.4266 0.6798; 0.9293 0.6777 0.6760; 0.0935 0.9398 0.6712; 0.5585 0.8687 0.6615; 0.4424 0.6245 0.6573; 0.5488 0.3663 0.6573; 0.4790 0.1179 0.6568; 0.0829 0.3135 0.5949; 0.9321 0.5652 0.5939; 0.9381 0.0672 0.5939; 0.0818 0.8139 0.5938; 0.5461 0.3830 0.5755; 0.5539 0.8818 0.5752; 0.4680 0.6322 0.5746; 0.4737 0.1343 0.5742; 0.0840 0.4370 0.5130; 0.9318 0.1859 0.5120; 0.0872 0.9358 0.5120; 0.9359 0.6848 0.5110; 0.5488 0.3673 0.4924; 0.4661 0.1168 0.4919; 0.4695 0.6183 0.4911; 0.5524 0.8674 0.4911; 0.0850 0.3133 0.4328; 0.9277 0.0615 0.4305; 0.0973 0.8097 0.4300; 0.9236 0.5613 0.4297; 0.5408 0.3828 0.4101; 0.4607 0.1296 0.4096; 0.4665 0.6323 0.4068; 0.5595 0.8811 0.4062; 0.8985 0.2003 0.3547; 0.0913 0.9375 0.3520; 0.0794 0.4431 0.3505; 0.9353 0.6891 0.3504; 0.4335 0.1267 0.3280; 0.5325 0.3687 0.3278; 0.5498 0.8754 0.3202; 0.4702 0.6212 0.3198; 0.8708 0.0577 0.2844; 0.0564 0.3078 0.2726; 0.1182 0.8224 0.2679; 0.9251 0.5722 0.2652; 0.5364 0.3975 0.2443; 0.4265 0.1246 0.2422", "Ce": "0.6890 0.5196 0.7097", "Zr": "0.3041 0.2640 0.6976; 0.2486 0.7678 0.6969; 0.7612 0.0118 0.6964; 0.2636 0.4832 0.6179; 0.7381 0.7316 0.6163; 0.7417 0.2359 0.6155; 0.2799 0.9855 0.6138; 0.7361 0.5156 0.5332; 0.2760 0.2661 0.5329; 0.2763 0.7650 0.5327; 0.7434 0.0158 0.5325; 0.2678 0.4858 0.4515; 0.7370 0.2313 0.4504; 0.7483 0.7345 0.4496; 0.2748 0.9824 0.4494; 0.2602 0.2663 0.3706; 0.7204 0.5123 0.3679; 0.2993 0.7701 0.3659; 0.7373 0.0237 0.3649; 0.8053 0.7360 0.2918; 0.2328 0.9964 0.2878; 0.2341 0.4698 0.2869; 0.7022 0.2347 0.2852"}}, "run_times": ["a crystal's r²SCAN+rVV10 relaxation in VASP, with steps from PET-MAD, 3 runs (12 atoms): 274 to 1,361 s each on 16 vCPUs (AMD EPYC).", "a search of the faces with the learned potential PET-MAD, 4 runs (36 to 78 atoms): 276 to 700 s each on 16 vCPUs (AMD EPYC, Intel Xeon).", "a film's r²SCAN+rVV10 relaxation in VASP, with steps from PET-MAD, 14 runs (78 atoms): 771 to 2,305 s each on 16 vCPUs (AMD EPYC, Intel Xeon).", "a search of the dopants' sites with the learned potential PET-MAD, 10 runs (78 atoms): 116 to 682 s each on 32 vCPUs (AMD EPYC, Intel Xeon).", "a search of the dopants' sites with the learned potential PET-MAD, 7 runs (78 atoms): 21 to 117 s each on 8 vCPUs (AMD EPYC, Intel Xeon).", "a film's single points in VASP, in r²SCAN+rVV10, r²SCAN, PBEsol and the LDA, with Bader's charges by critic2, 4 runs (78 atoms): 2,164 to 3,666 s each on 16 vCPUs (AMD EPYC).", "a film's one-shot HSE06 single point in VASP, after one in r²SCAN+rVV10, 4 runs (78 atoms): 845 to 1,053 s each on 32 vCPUs (AMD EPYC).", "a crystal's single points in VASP, in r²SCAN+rVV10, r²SCAN, PBEsol and the LDA, with Bader's charges by critic2 (24 atoms): 511 s on 8 vCPUs (AMD EPYC).", "a crystal's one-shot HSE06 single point in VASP, after one in r²SCAN+rVV10 (24 atoms): 177 s on 16 vCPUs (AMD EPYC).", "a crystal's single points in VASP, in r²SCAN+rVV10, r²SCAN, PBEsol and the LDA, with Bader's charges by critic2, 2 runs (12 atoms): 179 to 230 s each on 16 vCPUs (AMD EPYC).", "a crystal's one-shot HSE06 single point in VASP, after one in r²SCAN+rVV10, 2 runs (12 atoms): 158 to 197 s each on 8 vCPUs (AMD EPYC)."]}